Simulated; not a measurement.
{"formula": "LaBiO4", "space_group": "C2/c", "property": "point defect", "of": {"defect": "Pm on La's site"}, "method": {"name": "r²SCAN supercell at one k-point, searched from several starting structures in PBEsol, relaxed in VASP, given its energies by single points in our DFT code, corrected for its size, and set against HSE06's band edges, with the 4f electrons of Pm held in the core, as many as Pm³⁺ has", "program": "VASP 6.6.1 for the supercells' structures, with our DFT code for their energies, our DFT code for the band edges and the permittivity, and pydefect 0.10.1 for the correction", "known_error": "This sort of defect wasn't checked systematically, but donors' levels deeper than 0.1 eV were 0.4 eV from measured ones on average, and anion vacancies' 0.6 eV; any level at which the 4f shell of Pm gains or loses an electron is missing, and so is any charge that needs one; formation energies were 0.5 eV off for Schottky and Frenkel pairs, nearly all in halides, and a like calculation of neutral oxygen vacancies was 0.8 eV off. All those tests but the oxygen vacancies' had VASP's energies for the supercells, and not our DFT code's. The cells weren't relaxed again in our DFT code, which would usually change the energies only slightly."}, "notes": ["Charges from +4 to −2 were calculated, in a supercell of 60 atoms whose images lie 10.5 Å apart. There, at one mean-value k-point, away from Γ, VASP relaxed 23 defect structures with PBEsol, and then, with r²SCAN, the best at each charge that the defect held. A relaxation stops, often at its first step in the second functional, once it is predicted to gain under 4 meV more in the first or 8 meV in the second, and that gain is counted. One that runs out of steps may have up to 50 meV left. The size correction (after Kumagai and Oba) uses a static permittivity of 14 to 22 by axis.", "The 4f electrons of Pm are held in the core, so any band edge, level or trapping that they would bring is left out.", "The remaining notes are on the crystal's structure and ground state.", "The gap in r²SCAN is typically 20 to 30% too narrow, by our tests."], "caution": "Some of these results are doubtful; see the notes after them.", "structure": {"cell": {"a": 7.433, "b": 11.575, "c": 5.333, "beta": 128.98}, "sites": [["La", "4e", 0, 0.139, 0.25], ["Bi", "4e", 0, 0.5952, 0.25], ["O", "8f", 0.159, 0.2882, 0.6624], ["O", "8f", 0.2306, 0.4706, 0.2215]], "relaxed_in": "r²SCAN", "starting_structure": "a calculated one from the Open Quantum Materials Database"}, "values": {"host_band_gap_eV": 2.45, "stable_charges": null, "transition_levels": [{"charges": "+4/+3", "above_valence_band_eV": null, "below_conduction_band_eV": null}, {"charges": "+3/+2", "above_valence_band_eV": null, "below_conduction_band_eV": null}, {"charges": "+2/0", "above_valence_band_eV": null, "below_conduction_band_eV": null}], "formation_energy_with_fermi_level_at_valence_band_top_eV": {"+4": null, "+3": null, "+2": null, "0": 0.12}, "formation_energy_with_fermi_level_in_mid_gap_eV": 0.12, "growth_for_these_energies": {"chemical_potentials_from_elements_at_0_K_eV": {"Pm": -9.67, "La": -9.64}, "in_equilibrium_with": ["solid BiO₂ from the Materials Project", "solid La₃BiO₇ from Alexandria", "solid PmBiO₄ (structure by analogy)"]}, "unpaired_electrons_outside_4f_shells": {"+4": null, "+3": null, "+2": 0, "0": 0}}, "ground_state": {"method": "r²SCAN", "program": "our DFT code", "energy_above_hull_meV_per_atom": 18, "magnetic_order": "none"}, "notes_on_the_results": {"notes": ["Aligned by the mean electrostatic potential, HSE06's valence-band top lies 0.79 eV below r²SCAN's, and its conduction-band bottom 0.27 eV above r²SCAN's, whose gap is 1.40 eV with the supercell's settings. These values leave out spin–orbit coupling, which widens the ground state's gap by 0.03 eV. Unless it is said below, a deep level stays put while those edges move, so its depth changes by that edge's shift.", "The formation energies and levels are from single points in our DFT code with r²SCAN, at the same k-point, on the structures that VASP relaxed: the perfect cell's and the defect's at charges of +4, +3, +2, +1 and 0, and also as the trapped hole distorts it. The elements' energies are our DFT code's too, as the chemical potentials are. The structures, the spins, the orbitals that decide which states count and the relaxation that follows a capture are VASP's. So are r²SCAN's own gap and band edges above, and the energy by which the perfect crystal traps a carrier, which therefore compares only roughly with the energies here. Our DFT code holds the 4f electrons of Pm in the core too, with an f projector that was set by agreement with VASP.", "At a charge of 0, it has 8 O at 2.37 to 2.69 Å, where La had 8 O at 2.42 to 2.73 Å. At a charge of +3, with one unpaired electron and 82% of the atoms' spin on three O, it has 8 O at 2.30 to 2.78 Å, where La had 8 O at 2.42 to 2.73 Å, and lies 0.3 Å off the site, and one O atom has moved 2.1 Å off its site, and two O have formed a bond of 1.42 Å. At a charge of +4, it has 8 O at 2.31 to 2.54 Å, where La had 8 O at 2.42 to 2.73 Å, and lies 0.5 Å off the site, and one O atom has moved 1.6 Å off its site, and two O have formed a bond of 1.46 Å.", "By these energies the crystal can't form from O₂ at 1000 K and 1 bar (−1.10 eV for O), so the growth that needs the least of that gas is taken, whether or not it is the best.", "The closed shell at a charge of +2 came out unstable beside a stable open one, from whose structure it wasn't started. So a lower form or spin of it may have been missed, and its energy and levels aren't settled.", "These numbers aren't settled, and are only for information. With the Fermi level at the valence-band top, the formation energy came out at −0.95 eV at a charge of +2.", "With the Fermi level at the valence-band top, the formation energy is −0.47 eV at a charge of +1. By these runs that charge is never stable.", "With the Fermi level near enough to the valence-band top its energy is below zero, so it would form until it had pushed the Fermi level back.", "By this method, the last hole at a charge of +4 is bound hardly more deeply, if at all, than one that traps itself in the perfect crystal, which gains 0.57 eV with its self-interaction avoided. So it may belong or pass to the host, and that charge may not be stable. An electron that might trap itself beside it wasn't sought. This Pm has no valence electron left to give once the defect's charge is 0, so at +4 the further holes are on the host's atoms. Only the nearest neighbours are listed, so longer bonds may be left out. In such a compound of Bi, HSE06's gap may be too wide as well as too narrow, and the levels' depths err with it. The edges' error also passes into the formation energies of charged states, and of those with a shallow or localised carrier.", "With two or more holes, this defect may have a lower structure than the search found, since the atoms around it can then bond or move in more ways than were tried. So the values that this is likeliest to change aren't given, and the others are for the structures that were found.", "The remaining notes are on the crystal's structure and ground state.", "The crystal lies 18 meV per atom above another structure of this formula, one from our own calculations in space group P2_1/c."]}, "run_times": {"this_property": ["Our DFT code, r²SCAN single point, 2 runs: 10 s (12 atoms, 48 k-points) and 34 s (60 atoms, 1 k-point) on 4 vCPUs.", "Our DFT code, r²SCAN single point, 6 runs (60 atoms, 1 k-point): from 10 s to 17 s (spin-polarised, charged cell) on 16 vCPUs (Intel Xeon), summing to 85 s.", "Our DFT code, HSE06 single point with band energies (12 atoms, 90 k-points, bands at 1 k-point): 98 s on 16 vCPUs (AMD EPYC).", "Our DFT code, r²SCAN single point with band energies, 2 runs (12 atoms, 128 k-points): 13 s (bands at 4 k-points) and 28 s (bands at 15 k-points) on 4 vCPUs.", "Our DFT code, r²SCAN DFPT Γ-point phonons, permittivity and Born charges with their ground state (12 atoms, 90 k-points, further k-points of its own for the field's response): 91 s on 16 vCPUs (AMD EPYC).", "pydefect, finite-size charge corrections, 32 runs: 2 to 4 s each on 4 vCPUs, summing to 71 s.", "Its runs, timed or not, include those on the perfect crystal, and any on an element, but not those behind its hull of competing phases."]}}